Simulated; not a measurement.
{"material": "amorphous SiO₂/largely crystalline HfO₂ with an oxide layer of 75% W and 25% Yb", "family": "dipole layers between amorphous silica and largely crystalline hafnia", "design": {"dopant": "W", "codopant": "Yb", "share": 25}, "added_cations_1e14_per_cm2": {"W": 5.44, "Yb": 1.81}, "method": "Learned potentials made this structure. NEP89 quenched the two films, and PET-MAD relaxed them, and then, with every mass set to 25 u, melted the middle of the stack at 5000 K, held it at 3200 K for 4.5 ps, cooled it to 1400 K in 9 ps and then to 100 K, and relaxed it. r²SCAN in VASP at 420 eV (PAW, Γ point, dipole correction) then relaxed it for up to 12 steps, towards 0.12 eV/Å. Atoms tagged 0 stayed where the potentials put them, and those tagged 2 moved as one body. A threshold shift is the vacuum step of a blank, which is the same stack with a layer of HfO₂, less this stack's. The learned potential is poor for open 4f shells, so it melted Lu in place of Yb, and only the DFT relaxation tells the two apart. There Yb is trivalent, with its 4f electrons held in the core, so their levels are left out of the gap. Our DFT code has no PAW file of Eu, Gd or Yb with 4f in the core, so VASP calculated these cells. The undoped ones are our DFT code's.", "check_against_measurements": "This method missed its check: for six elements, differences between mean shifts were 0.32 V off, where 0.25 was allowed and predicting no change gives 0.44. That supports a large change's direction, and not its size. The other quantities are unchecked. No measured shift was compared for W. No measured shift was compared for Yb.", "limits": "There is no silicon channel, gate metal or fixed charge, and the layer was put at the interface by hand. The potentials have no explicit long-range electrostatics. PET-MAD's energies favour large dipoles more than r²SCAN's do, so it probably exaggerates differences between layers. The slab's free faces can set its gap. The melt's height is fixed by an assumed volume for each oxide, which the added thickness mostly repeats.", "note": "This is one small glass. Its step scatters from glass to glass by 0.6 to 1.2 V, depending on the layer, so only the mean of many is a prediction. A state's shares are of its weight inside VASP's PAW spheres, and another division would give other shares.", "zero_of_the_shifts": "The blank only adds HfO₂ to HfO₂, which should shift nothing, yet its vacuum step lies 0.26 ± 0.05 V from that of the stack with no layer, for an unknown cause. So the zero of these shifts is unsure by about that much, and those from the blank were mostly more negative than the measured ones. This layer's mean shift is negative from the blank and positive from the stack with no layer, so the calculation doesn't show which way it moves a threshold.", "threshold_shift_of_all_cells_V": {"mean": -0.183, "standard_error": 0.09, "cells": 126, "mean_from_the_stack_with_no_layer": 0.083}, "r2SCAN": {"vacuum_step_hafnia_less_silica_eV": -1.056, "slab_gap_eV": 3.154, "highest_filled_state_shares": {"O": 0.95, "Si": 0.0, "Hf": 0.05, "Yb": 0.0, "W": 0.0}, "lowest_empty_state_shares": {"O": 0.22, "Si": 0.0, "Hf": 0.01, "Yb": 0.03, "W": 0.74}, "threshold_shift_V": -0.64, "largest_force_left_eV_per_angstrom": 0.252, "dopants": {"W": {"effective_coordination_number": 4.26, "oxygen_bond_angstrom": 1.821, "share_of_its_oxygens_on_Si": 0.21, "share_of_its_oxygens_on_Hf": 0.29}, "Yb": {"effective_coordination_number": 5.26, "oxygen_bond_angstrom": 2.199, "share_of_its_oxygens_on_Si": 0.09, "share_of_its_oxygens_on_Hf": 0.36}}, "Si_O_Si_bridges": 45, "oxygens_on_one_Si": 6, "O_O_bonds": 0}, "structure_from_the_learned_potentials": {"cell_angstrom": [10.5, 10.5, 30.0], "elements": "O O O O O Si Si O O O O O O O Si O O Si O O O Si Si Si Si O O Si O O O Si O Si O O O O O O O Si O O O Si O Si O O Si Si O O Si O Si O O Si Si O O O Si O Si O O Si O Si O O O O Hf Hf O Hf Hf O O O O O O O O Hf O O Hf Hf O Hf O Hf Hf O O O Hf O Hf Hf O Hf O Hf O O O O Hf O Hf Hf O Hf O Hf O Hf O O O O O O O O O O O O O O O Hf Hf Hf O O O O O O Yb O W O O O O O O O O W O W W O W W O O O O O O Yb", "tags": "00010000110000011110000101110100111110010010011010111110110100111001111021121221221111122221212221111121122211212212122211121112221211222121211211111111111111111111111111111", "positions_angstrom": [[8.595, 2.858, 5.101], [7.49, 2.323, 7.411], [4.572, 2.184, 7.696], [4.878, 5.942, 11.46], [8.938, 7.068, 8.353], [7.246, 3.088, 6.002], [4.482, 1.883, 6.106], [7.182, 4.684, 6.285], [8.073, 3.175, 11.512], [4.888, 0.1, 9.297], [0.291, 10.341, 7.766], [3.583, 8.041, 5.649], [9.866, 8.601, 6.06], [5.073, 6.066, 6.214], [10.054, 2.414, 5.703], [10.337, 4.534, 11.404], [2.237, 5.762, 11.879], [4.672, 1.715, 9.249], [3.248, 1.987, 10.034], [5.875, 2.416, 5.422], [7.478, 7.368, 6.251], [3.532, 6.531, 6.253], [8.811, 2.454, 8.333], [5.252, 7.525, 11.085], [6.568, 6.095, 6.788], [8.937, 3.783, 9.189], [2.572, 10.045, 10.39], [2.583, 0.994, 11.129], [2.935, 6.519, 7.774], [3.368, 4.699, 9.784], [10.207, 0.818, 5.365], [3.209, 9.513, 6.237], [3.738, 3.656, 12.351], [10.066, 8.663, 11.471], [0.611, 9.436, 12.44], [3.475, 0.983, 12.509], [8.976, 1.139, 9.274], [2.65, 5.409, 5.44], [6.499, 6.269, 8.409], [5.861, 2.408, 10.148], [4.184, 0.282, 5.862], [2.167, 3.931, 5.981], [1.055, 5.843, 9.5], [8.343, 9.506, 7.878], [10.048, 2.59, 7.313], [7.646, 6.747, 9.441], [6.054, 2.732, 12.887], [9.527, 10.202, 8.775], [8.165, 5.716, 10.562], [0.786, 3.398, 5.277], [3.598, 4.929, 11.383], [0.364, 0.478, 12.873], [10.05, 9.301, 9.993], [4.224, 8.065, 9.927], [0.8, 5.813, 11.106], [2.064, 4.099, 7.615], [3.705, 9.47, 9.347], [2.182, 5.303, 15.041], [1.741, 9.798, 5.641], [8.893, 4.291, 10.707], [8.673, 8.107, 7.084], [3.147, 9.31, 7.839], [10.486, 7.132, 11.513], [4.959, 8.232, 12.495], [8.014, 10.305, 12.691], [3.262, 2.797, 5.576], [2.335, 5.307, 8.686], [6.745, 7.728, 10.409], [7.084, 0.656, 11.673], [6.77, 2.235, 11.498], [8.589, 8.93, 12.06], [0.245, 10.005, 6.176], [3.947, 3.018, 24.832], [5.043, 3.034, 21.245], [5.048, 4.844, 19.417], [1.506, 3.017, 24.893], [9.081, 1.35, 20.763], [2.655, 4.766, 24.467], [9.155, 8.266, 22.878], [3.605, 8.274, 20.74], [0.066, 6.516, 23.368], [9.196, 10.021, 24.828], [2.483, 6.54, 21.03], [2.473, 10.078, 20.927], [10.334, 4.704, 19.266], [5.041, 10.016, 21.087], [10.462, 1.299, 19.266], [9.195, 3.02, 24.831], [6.754, 3.018, 24.885], [2.654, 1.266, 24.466], [6.435, 1.269, 23.067], [7.738, 10.423, 20.399], [7.901, 4.768, 24.46], [1.135, 3.06, 19.4], [1.505, 10.014, 24.891], [0.068, 3.018, 23.362], [9.158, 1.274, 22.875], [1.049, 9.955, 19.434], [3.696, 1.269, 20.741], [7.429, 8.273, 19.283], [1.939, 3.257, 17.236], [2.332, 4.862, 19.173], [2.654, 8.265, 24.468], [6.382, 6.389, 17.373], [3.621, 4.816, 20.797], [5.316, 6.518, 23.358], [6.431, 4.769, 23.068], [7.902, 8.267, 24.46], [2.241, 8.258, 19.187], [6.29, 3.218, 19.561], [3.907, 1.269, 22.881], [7.802, 2.962, 20.917], [6.755, 6.519, 24.884], [3.948, 10.021, 24.838], [8.889, 8.308, 20.717], [3.906, 8.272, 22.881], [1.05, 6.553, 19.513], [7.904, 1.269, 24.458], [1.183, 1.267, 23.077], [0.07, 10.016, 23.362], [10.277, 6.536, 21.176], [8.948, 4.777, 20.733], [4.948, 8.212, 19.214], [5.317, 3.018, 23.359], [7.792, 6.54, 21.058], [10.255, 8.284, 19.28], [10.364, 3.054, 21.206], [1.181, 4.769, 23.081], [1.507, 6.516, 24.899], [3.95, 6.518, 24.835], [7.425, 1.271, 15.73], [6.755, 10.019, 24.886], [2.524, 2.988, 20.872], [10.25, 10.017, 21.188], [9.152, 4.774, 22.876], [3.903, 4.772, 22.878], [9.196, 6.517, 24.84], [5.157, 1.43, 19.272], [1.183, 8.262, 23.079], [6.121, 9.877, 19.265], [5.316, 10.019, 23.363], [6.343, 6.551, 19.618], [7.827, 2.194, 18.386], [6.432, 8.269, 23.069], [2.254, 8.353, 14.959], [9.297, 0.794, 12.982], [7.532, 4.856, 19.23], [0.833, 9.767, 17.179], [3.993, 1.781, 17.323], [5.155, 0.833, 14.495], [6.41, 9.856, 15.7], [2.542, 1.229, 18.933], [1.115, 1.383, 11.744], [7.263, 9.847, 14.011], [0.962, 0.534, 14.402], [5.028, 6.581, 21.243], [1.088, 6.263, 17.363], [3.826, 2.939, 15.088], [9.742, 2.656, 16.372], [2.214, 5.021, 16.751], [5.582, 0.07, 17.275], [5.772, 5.069, 16.427], [4.427, 2.184, 13.604], [3.954, 5.46, 17.028], [8.058, 2.634, 16.644], [1.711, 9.889, 15.662], [5.563, 3.359, 17.32], [5.194, 8.575, 15.365], [5.305, 5.656, 14.81], [3.152, 0.226, 16.117], [7.634, 9.057, 16.575], [7.443, 4.258, 15.907], [4.077, 7.325, 14.12]]}, "structure_after_r2SCAN": {"cell_angstrom": [10.5, 10.5, 30.0], "elements": "O O O O O Si Si O O O O O O O Si O O Si O O O Si Si Si Si O O Si O O O Si O Si O O O O O O O Si O O O Si O Si O O Si Si O O Si O Si O O Si Si O O O Si O Si O O Si O Si O O O O Hf Hf O Hf Hf O O O O O O O O Hf O O Hf Hf O Hf O Hf Hf O O O Hf O Hf Hf O Hf O Hf O O O O Hf O Hf Hf O Hf O Hf O Hf O O O O O O O O O O O O O O O Hf Hf Hf O O O O O O Yb O W O O O O O O O O W O W W O W W O O O O O O Yb", "tags": "00010000110000011110000101110100111110010010011010111110110100111001111021121221221111122221212221111121122211212212122211121112221211222121211211111111111111111111111111111", "positions_angstrom": [[8.595, 2.858, 5.101], [7.49, 2.323, 7.411], [4.572, 2.184, 7.696], [4.925, 6.056, 11.423], [8.938, 7.068, 8.353], [7.246, 3.088, 6.002], [4.482, 1.883, 6.106], [7.182, 4.684, 6.285], [8.147, 3.2, 11.472], [4.946, 0.132, 9.266], [0.291, 10.341, 7.766], [3.583, 8.041, 5.649], [9.866, 8.601, 6.06], [5.073, 6.066, 6.214], [10.054, 2.414, 5.703], [10.366, 4.617, 11.394], [2.251, 5.891, 11.827], [4.744, 1.748, 9.231], [3.359, 2.066, 10.045], [5.875, 2.416, 5.422], [7.478, 7.368, 6.251], [3.532, 6.531, 6.253], [8.811, 2.454, 8.333], [5.311, 7.628, 11.08], [6.568, 6.095, 6.788], [8.956, 3.804, 9.164], [2.659, 10.134, 10.412], [2.661, 1.097, 11.132], [2.935, 6.519, 7.774], [3.392, 4.764, 9.783], [10.207, 0.818, 5.365], [3.209, 9.513, 6.237], [3.741, 3.825, 12.337], [10.078, 8.756, 11.51], [0.61, 9.605, 12.44], [3.473, 1.173, 12.565], [8.978, 1.143, 9.272], [2.65, 5.409, 5.44], [6.499, 6.269, 8.409], [5.954, 2.492, 10.044], [4.184, 0.282, 5.862], [2.167, 3.931, 5.981], [1.05, 5.879, 9.477], [8.343, 9.506, 7.878], [10.048, 2.59, 7.313], [7.652, 6.767, 9.432], [6.076, 2.922, 12.749], [9.527, 10.202, 8.775], [8.175, 5.74, 10.551], [0.786, 3.398, 5.277], [3.621, 5.096, 11.358], [0.37, 0.686, 12.742], [10.053, 9.324, 10.003], [4.267, 8.129, 9.922], [0.809, 5.912, 11.088], [2.064, 4.099, 7.615], [3.744, 9.522, 9.335], [2.683, 6.188, 14.97], [1.741, 9.798, 5.641], [8.941, 4.336, 10.677], [8.673, 8.107, 7.084], [3.147, 9.31, 7.839], [10.513, 7.229, 11.542], [5.066, 8.388, 12.467], [8.034, 10.453, 12.62], [3.262, 2.797, 5.576], [2.335, 5.307, 8.686], [6.797, 7.793, 10.38], [7.034, 0.732, 11.614], [6.811, 2.321, 11.419], [8.595, 9.032, 12.092], [0.245, 10.005, 6.176], [4.166, 3.889, 24.639], [5.258, 3.891, 21.075], [5.334, 5.649, 19.26], [1.725, 3.888, 24.699], [9.289, 2.195, 20.562], [2.874, 5.638, 24.274], [9.374, 9.137, 22.685], [3.84, 9.121, 20.572], [0.286, 7.387, 23.175], [9.415, 10.892, 24.635], [2.727, 7.37, 20.823], [2.73, 10.964, 20.728], [10.614, 5.577, 19.11], [5.267, 10.846, 20.954], [10.737, 2.146, 19.121], [9.414, 3.892, 24.637], [6.973, 3.89, 24.692], [2.873, 2.137, 24.272], [6.654, 2.14, 22.874], [8.006, 11.154, 20.385], [8.12, 5.639, 24.266], [1.359, 3.902, 19.238], [1.724, 10.886, 24.698], [0.287, 3.889, 23.169], [9.377, 2.146, 22.681], [1.256, 10.789, 19.31], [3.921, 2.144, 20.577], [7.659, 9.095, 19.141], [1.877, 4.169, 17.037], [2.628, 5.704, 18.93], [2.873, 9.136, 24.275], [6.711, 7.14, 17.228], [3.879, 5.668, 20.605], [5.536, 7.39, 23.165], [6.65, 5.64, 22.875], [8.121, 9.138, 24.267], [2.472, 9.128, 19.047], [6.557, 4.012, 19.464], [4.126, 2.14, 22.687], [8.039, 3.801, 20.816], [6.974, 7.39, 24.69], [4.167, 10.892, 24.644], [9.094, 9.173, 20.568], [4.125, 9.144, 22.688], [1.283, 7.421, 19.354], [8.123, 2.14, 24.264], [1.402, 2.138, 22.883], [0.289, 10.887, 23.168], [10.522, 7.363, 21.019], [9.208, 5.629, 20.568], [5.194, 9.037, 19.08], [5.536, 3.889, 23.166], [8.04, 7.37, 20.867], [10.49, 9.118, 19.173], [10.584, 3.897, 21.008], [1.4, 5.64, 22.888], [1.726, 7.387, 24.705], [4.169, 7.39, 24.641], [7.52, 1.84, 15.669], [6.974, 10.89, 24.693], [2.755, 3.873, 20.702], [10.503, 10.892, 21.02], [9.371, 5.645, 22.682], [4.122, 5.643, 22.685], [9.415, 7.389, 24.646], [5.436, 2.221, 19.181], [1.402, 9.134, 22.886], [6.372, 10.683, 19.202], [5.535, 10.89, 23.169], [6.605, 7.367, 19.444], [8.084, 2.764, 18.431], [6.652, 9.14, 22.876], [2.469, 9.01, 15.051], [9.302, 0.976, 12.774], [7.799, 5.627, 19.086], [0.926, 10.52, 17.14], [4.361, 2.424, 17.187], [5.268, 1.144, 14.474], [6.538, 10.354, 15.697], [2.828, 2.187, 18.749], [1.15, 1.51, 11.581], [7.361, 10.155, 14.016], [0.939, 0.966, 14.247], [5.262, 7.419, 21.057], [1.428, 7.185, 17.221], [4.097, 3.399, 15.045], [9.923, 3.032, 16.353], [2.509, 5.839, 16.717], [5.716, 0.701, 17.236], [6.184, 5.726, 16.343], [4.475, 2.47, 13.565], [4.35, 5.942, 16.928], [8.239, 3.155, 16.623], [1.816, 10.561, 15.616], [6.004, 3.962, 17.239], [5.346, 9.017, 15.512], [5.717, 6.239, 14.709], [3.191, 1.046, 16.016], [7.85, 9.702, 16.595], [7.848, 4.866, 15.874], [4.194, 7.791, 14.243]]}, "run_times": ["melt and quench of 2 cells with the learned potential PET-MAD, 64 runs (173 atoms): 2,274 to 6,916 s each on 4 vCPUs (AMD EPYC, Intel Xeon).", "r²SCAN relaxation in VASP, 128 runs (173 atoms): 1,358 to 14,206 s each on 16 vCPUs (AMD EPYC, Intel Xeon).", "HSE06 single point in VASP, 4 runs (173 atoms): 2,264 to 3,886 s each on 16 vCPUs (AMD EPYC, Intel Xeon)."]}